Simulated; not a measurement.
{"formula": "Ba6Rh2AsBr3", "space_group": "C2/m", "property": "relaxed structure and formation energy", "method": {"name": "r²SCAN+rVV10", "program": "dft"}, "notes": ["A learned potential took the relaxation's first steps, and DFT finished it. No distortion of lower symmetry was looked for, except any that an order of spins or orbitals brings, so the crystal may be unstable against one.", "The hull is built from a list of measured and predicted phases of these elements, in the same method. Most of those were relaxed by a learned potential and then loosely by DFT, which in a few left the potential's cell as it was.", "In our tests the cohesive energies of 22 transition metals missed by 0.4 eV per atom on average, and a compound carries its elements' errors in proportion.", "A label such as Ba1 counts that element's sites, in the structure's order.", "The formation energy is relative to bcc Ba, fcc Rh, grey As and solid Br₂.", "Our list of phases has no other structure of this formula, so none was compared.", "In our tests on compounds of Rh, Ir, Pd, Pt or Au with oxygen or a halogen, the gap in r²SCAN+rVV10 was typically 30 to 50% narrower than HSE06's, which may itself be too wide."], "structure": {"cell": {"a": 7.923, "b": 13.724, "c": 8.273, "beta": 108.65}, "sites": [["Ba", "4i", 0.2747, 0, 0.7894], ["Ba", "8j", 0.2428, 0.1726, 0.2106], ["Rh", "4g", 0, 0.333, 0], ["As", "2a", 0, 0, 0], ["Br", "2d", 0, 0.5, 0.5], ["Br", "4h", 0, 0.1642, 0.5]], "relaxed_in": "r²SCAN+rVV10", "before_relaxation": {"source": "a calculated one from the Alexandria database", "space_group": "C2/m", "cell": {"a": 8.025, "b": 13.897, "c": 8.48, "beta": 108.42}, "sites": [["Ba", "4i", 0.2736, 0, 0.7905], ["Ba", "8j", 0.2415, 0.1718, 0.2091], ["Rh", "4g", 0, 0.3334, 0], ["As", "2a", 0, 0, 0], ["Br", "2d", 0, 0.5, 0.5], ["Br", "4h", 0, 0.1655, 0.5]]}}, "values": {"formation_energy_eV_per_atom": -1.365, "energy_above_hull_meV_per_atom": 2, "cohesive_energy_eV_per_atom": 4.07, "band_gap_eV": 1.15, "gap_is_direct": false, "least_direct_gap_eV": 1.16, "density_g_per_cm3": 5.24, "volume_Å3_per_atom": 35.51, "magnetic_order": "none", "dimensions_of_bonding": 3, "is_polar": false, "nearest_neighbours_Å": {"Ba–Rh": 3.07, "Ba–As": 3.19, "Ba–Br": 3.41}, "neighbours": {"Ba1": "2 Rh at 3.08 Å, 1 As at 3.19 Å and 3 Br (1 at 3.41 and 2 at 3.49 Å)", "Ba2": "2 Rh at 3.07 and 3.08 Å, 1 As at 3.19 Å and 3 Br (1 at 3.43 and 2 at 3.52 Å)", "Rh": "6 Ba (2 at 3.07 and 4 at 3.08 Å) [octahedron, angles 84 to 94°]", "As": "6 Ba at 3.19 Å [AsBa₆ octahedron, angles 84 to 96°]", "Br1": "6 Ba (2 at 3.41 and 4 at 3.52 Å) [BrBa₆ octahedron, angles 81 to 99°]", "Br2": "6 Ba (2 at 3.43, 2 at 3.49 and 2 at 3.52 Å) [BrBa₆ octahedron, angles 81 to 100°]"}, "lowest_mixture_of_other_formulas": [{"formula": "Ba3RhBr2", "space_group": "Immm", "share_of_atoms": 0.375, "formation_energy_eV_per_atom": -1.396, "structure_is_from": "Alexandria"}, {"formula": "Ba2AsBr", "space_group": "R-3m", "share_of_atoms": 0.333, "formation_energy_eV_per_atom": -1.892, "structure_is_from": "OQMD"}, {"formula": "Ba2Rh2Br", "space_group": "R-3m", "share_of_atoms": 0.208, "formation_energy_eV_per_atom": -0.943, "structure_is_by_analogy": true}, {"formula": "Ba3Rh", "space_group": "C2/m", "share_of_atoms": 0.083, "formation_energy_eV_per_atom": -0.191, "structure_is_by_analogy": true}], "energy_above_that_mixture_meV_per_atom": 2}, "notes_on_the_results": {"notes": ["Through its 1 As and 3 Br, each Ba shares edges with 5 Ba, and corners with 10 Ba (Ba–As/Br–Ba 81 to 180°). That count leaves out Rh.", "No moments survive from a start with parallel spins.", "The band gap is indirect, from a point near k = (0.08, 0, −0.23) to the zone-boundary point k = (0, 0, 0.5). At their nearest, the two edges' k-points lie 0.25 Å⁻¹ apart. The least direct gap lies at the zone-boundary point k = (0, 0, 0.5). Here k is in the reciprocal axes of the conventional cell."], "on_the_method": {"known_error": "On compounds with a large volume per atom in our tests, it missed measured formation enthalpies by 0.06 eV per atom and volumes by 1.7% on average. Its competing phases and elements may have used any of our builds. Put on one zero, their energies agreed within 0.13 meV per atom in nine of ten, but about one magnetic run in fifty ended in another state."}}, "run_times": {"relaxation_and_ground_state": ["The learned potential PET-MAD, first guess at the structure, which DFT may not use (12 atoms): 11 s on 4 vCPUs (AMD EPYC).", "r²SCAN+rVV10 single point (12 atoms, 3×3×3 k-mesh, spin-polarised): 30 s on 4 vCPUs (Intel Xeon).", "r²SCAN+rVV10 relaxation, 2 runs (12 atoms): 10 s (100 k-points, 2 steps) and 11 s (3×3×3 k-mesh, 5 steps) on 16 vCPUs.", "r²SCAN+rVV10 single point with band energies, 3 runs (12 atoms, 3×3×3 k-mesh): from 5 s (bands at 22 k-points) to 9 s (bands at 25 k-points) on 16 vCPUs, summing to 22 s.", "Together these used 14 vCPU-minutes."]}}